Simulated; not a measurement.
{"formula": "RbSb2(C2O4)F5", "space_group": "P2_12_12_1", "property": "Bader charges", "method": {"name": "r²SCAN, with Bader's analysis of the density", "program": "our DFT code", "known_error": "In our tests on over 100 crystals, our DFT code's and VASP's mean charges of an element differed by 0.01 e in the median, and by about 0.3 e at most, in perchlorates, where our DFT code's match a calculation with all the electrons."}, "notes": ["Sites are numbered by element in the order of the structure's list, and are given only where an element's atoms differ by 0.05 e or more.", "A Bader charge is not an oxidation state: in a salt it's usually smaller, and in an alloy it also counts how the atoms share the space.", "Our own script averages the atoms' charges, and gives any maximum of the density on a bond between two like atoms of a non-metal or metalloid to those atoms.", "The values leave out spin–orbit coupling.", "The remaining notes are on the crystal's structure and ground state.", "The gap in r²SCAN is typically 20 to 30% too narrow, by our tests."], "structure": {"cell": {"a": 5.924, "b": 6.676, "c": 22.686}, "sites": [["Rb", "4a", 0.0189, 0.0059, 0.4953], ["Sb", "4a", 0.0125, 0.9892, 0.1146], ["Sb", "4a", 0.0314, 0.0483, 0.8591], ["C", "4a", 0.1798, 0.9451, 0.7355], ["C", "4a", 0.1851, 0.869, 0.2549], ["O", "4a", 0.0585, 0.7833, 0.221], ["O", "4a", 0.0567, 0.8662, 0.7744], ["O", "4a", 0.1974, 0.8856, 0.6835], ["O", "4a", 0.2182, 0.8165, 0.3094], ["F", "4a", 0.0686, 0.4244, 0.4696], ["F", "4a", 0.1791, 0.2314, 0.9189], ["F", "4a", 0.183, 0.2045, 0.0751], ["F", "4a", 0.2549, 0.8554, 0.8888], ["F", "4a", 0.2608, 0.8043, 0.0973]], "relaxed_in": "r²SCAN", "starting_structure": "a calculated one from the Materials Project"}, "values": {"mean_charges_e": {"Rb": 0.93, "Sb": 2.19, "C": 1.76, "O": -1.24, "F": -0.77}, "charges_of_unlike_sites_e": {"Sb1": 2.21, "Sb2": 2.16}, "mean_basin_volumes_Å3": {"Rb": 25.7, "Sb": 19.3, "C": 4.6, "O": 16.1, "F": 16.3}}, "ground_state": {"method": "r²SCAN", "program": "our DFT code", "energy_above_hull_meV_per_atom": 36, "magnetic_order": "none"}, "notes_on_the_results": {"notes": ["The basins leave out 2% of the cell, where the density is under 0.001 electrons per bohr³."]}, "run_times": {"this_property": ["Our DFT code, r²SCAN single point with Bader charges (56 atoms, 50 k-points): 80 s on 16 vCPUs (AMD EPYC)."]}}